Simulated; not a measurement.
{"formula": "Ba4CaF10", "space_group": "I4/m", "property": "refractive index and optical absorption", "method": {"name": "r²SCAN by independent particles, moved to HSE06's gap, without excitons, local fields, phonons or spin–orbit coupling", "program": "dft", "known_error": "In our tests on 54 crystals with direct gaps over 1.2 eV, it missed the refractive index measured below the gap by 3% on average, while Abbe numbers were about a quarter too high, and absorption near the edge was often only half the measured."}, "notes": ["The onsets rest on HSE06's gap, which is too narrow in such halides, and leave out excitons, which lower a real edge and so take back part of that error. In our tests on five, that gap lay from 1.5 eV under the measured edge of absorption to 0.3 above it.", "The remaining notes are on the crystal's structure and ground state.", "The gap of a halide in r²SCAN is typically 25 to 35% too narrow, by our tests."], "structure": {"cell": {"a": 9.548, "c": 6.061}, "sites": [["Ba", "8h", 0.2044, 0.3981, 0], ["Ca", "2a", 0, 0, 0], ["F", "4d", 0, 0.5, 0.25], ["F", "16i", 0.0938, 0.1874, 0.2326]], "relaxed_in": "r²SCAN", "starting_structure": "a calculated one from the Alexandria database"}, "values": {"refractive_index_at_long_wavelengths": 1.5, "electronic_permittivity": 2.25, "refractive_index_at_589_nm": 1.51, "birefringence_at_long_wavelengths": 0.0, "birefringence_at_589_nm": 0.001, "abbe_number": 92, "onset_of_direct_absorption_at_1_per_μm_eV": 8.9, "onset_above_band_gap_eV": 0.19, "onset_of_direct_absorption_at_10_per_μm_eV": 9.49, "direct_absorption_at_589_nm_per_μm": 0, "efficiency_of_an_ideal_solar_cell_0.5_μm_thick_by_direct_absorption_percent": 0.0}, "ground_state": {"method": "r²SCAN", "program": "dft", "energy_above_hull_meV_per_atom": 31, "magnetic_order": "none"}, "notes_on_the_results": {"notes": ["Every transition is moved up by 1.38 eV, which makes the least direct gap 8.78 eV, as in HSE06. The band gap in HSE06 is 8.71 eV, and without phonons nothing is absorbed between the two.", "The transition across r²SCAN's least direct gap, at Γ, is forbidden or nearly so: its Kane energy 2|p|²/m is under 0.01 eV. The first transition at that point whose mean Kane energy is 1 eV or more lies 0.11 eV higher.", "Up to 16 eV, the mean ε₂, smoothed by 0.1 eV, has peaks of 3.9 at 12.1 eV, 1.9 at 14.3 eV and 1.8 at 15.1 eV."]}, "run_times": {"this_property": ["HSE06 single point with band energies (15 atoms, 3×3×3 k-mesh, bands at 6 k-points): 20 s on 16 vCPUs (AMD EPYC).", "r²SCAN single point with independent-particle optics (15 atoms, 81 k-points, 148 bands, k·p interpolation between the k-points): 59 s on 4 vCPUs (AMD EPYC).", "r²SCAN single point with independent-particle optics (15 atoms, 81 k-points, 1 k-point for the optics, 65 empty bands): 17 s on 4 vCPUs (AMD EPYC).", "Together these used 10 vCPU-minutes."]}}